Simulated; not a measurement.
{"formula": "Sc2MgAl", "space_group": "P4/mmm", "property": "optical response and colour of a metal", "method": {"name": "r²SCAN", "program": "dft", "known_error": "In our tests on 21 metals, its reflectance near 633 nm missed the measured one by 4 percentage points in the median, but by 19 to 28 in copper, TiN and AuAl₂, and in an earlier test by 38 in VN."}, "notes": ["The spectrum is that of independent particles, without local fields or spin–orbit coupling. The free electrons' damping isn't calculated, but taken as 0.1 eV. The transitions between bands are smeared by 0.1 eV, and their lifetimes, which would smooth peaks and dips, are left out.", "A reflectance is a flat surface's at normal incidence, and the colour is that of its mirror reflection in daylight. They and ε are means over polarisations. The film is free-standing and has that mean ε, and the sunlight is AM1.5G. The sphere is far smaller than the wavelength, and a value for a range is a mean over photon energy.", "These are the figures of the magnetic order that is given, and can change much with that order. The plasma energy and colour can be far off if the moments are false.", "The lowest plasmon is taken as the first energy at which ε₁ rises through zero with an ε₂ under 2, or under 5 if that zero is sharp. The strongest peak of energy loss can lie far higher. Over 8 eV ε₁ often grazes zero, so the plasmon can be many eV wide, and another zero could have counted. Its energy hasn't been tested against measurement."], "caution": "The crystal's structure or ground state is in some doubt; see the notes after the results.", "values": {"unscreened_plasma_energy_of_free_electrons_eV": 3.5, "least_unscreened_plasma_energy_over_polarisations_eV": 2.7, "polarisation_of_plasmon_and_onset": "across c", "lowest_plasmon_eV": 13.28, "interband_onset_eV": null, "reflectance_percent": {"450 nm": 52, "550 nm": 55, "633 nm": 57, "650 nm": 59}, "permittivity_at_633_nm": {"ε1": -4.9, "ε2": 13}, "interband_ε2": {"0.5 eV": 51, "0.75 eV": 55, "1 eV": 38, "1.25 eV": 29, "1.5 eV": 26, "2 eV": 13, "3 eV": 9.0, "5 eV": 7.7}, "plasmonic_quality_−ε1/ε2_at_633_nm": 0.38, "colour_CIELAB": {"L*": 79, "a*": 0, "b*": 3, "C*": 3}, "sunlight_absorbed_by_an_opaque_piece_percent": 40, "daylight_through_a_10_nm_film_percent": 31, "width_of_hyperbolic_range_eV": 0.0, "absorption_of_a_small_sphere_in_water_um2_per_um3": {"400 to 700 nm": 23, "700 to 1350 nm": 5.0}, "mean_interband_ε2_from_800_to_2500_nm": 39}, "structure": {"cell": {"a": 3.156, "c": 8.563}, "sites": [["Sc", "2g", 0, 0, 0.2737], ["Mg", "1c", 0.5, 0.5, 0], ["Al", "1d", 0.5, 0.5, 0.5]], "relaxed_in": "r²SCAN", "starting_structure": "a calculated one from the Open Quantum Materials Database"}, "ground_state": {"method": "r²SCAN", "program": "dft", "energy_above_hull_meV_per_atom": 37, "magnetic_order": "antiferromagnetic", "kind_of_order_is_decided_in_this_method": false}, "notes_on_the_results": {"notes": ["The free electrons' plasma energy is 3.50 eV (3.8 across c and 2.7 along c). The plasmon is given for light polarised across c, where the crystal conducts best. That polarisation's ε₁ first rises through zero at 0.63 eV, but with an ε₂ of 44 that is too damped to count as a plasmon. The lowest zero that is sharp, or has little loss, is the plasmon at 13.28 eV.", "Up to 8 eV, the mean ε₂ of the transitions between bands has a local peak of 9.7 at 5.3 eV. For light polarised across c, the ε₂ of the transitions between bands is already over 1 at 0.3 eV, the lowest energy that is looked at, so no onset is given. A clear window, in which it stays under 1 just above the plasmon, is looked for only where the plasmon lies under 5 eV.", "At 633 nm, by axis, ε is −2.9 + 14i across c and −9.1 + 11i along c. Depending on the polarisation, it reflects 53% across c and 65% along c, a contrast of 13 points by the unrounded values.", "The absorption of a small sphere of it in water has no strong, clear peak between 0.5 and 5 eV, but rises to 52 μm² per μm³ by 5 eV. The sphere's plasmon needs ε₁ near −3.5 and a small ε₂.", "From 3.87 eV to 4.91 eV, ε₁ is negative for one polarisation and positive for another, and that is the widest of several such stretches. But to count as hyperbolic it has to be larger in size than ε₂ in both, and no such range is 0.05 eV wide. Within that stretch it comes nearest at 4.04 eV, where ε is −1.4 + 6.6i across c and 0.99 + 4.9i along c.", "The remaining notes are on the crystal's structure and ground state.", "Started from a learned potential's guess instead, DFT relaxes the crystal into another form, with space group P4/mmm and 21.08 Å³ per atom, which is 10 meV per atom lower.", "The crystal lies 37 meV per atom above another structure of this formula, one from the Materials Project in space group Fm-3m.", "Only some starts reach its moments, and DFT often gives such a metal moments that the real one lacks, so this one's may not be real."]}, "run_times": {"this_property": ["r²SCAN single point with independent-particle optics (8 atoms, 1,350 k-points, 107 bands, k·p interpolation between the k-points, spin-polarised): 1.9 min on 16 vCPUs (Intel Xeon)."]}}